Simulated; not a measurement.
{"formula": "Lu3Y13O24", "space_group": "P1", "property": "refractive index and optical absorption", "method": {"name": "r²SCAN by independent particles, moved to HSE06's gap, without excitons, local fields, phonons or spin–orbit coupling", "program": "dft", "known_error": "In our tests on 54 crystals with direct gaps over 1.2 eV, it missed the refractive index measured below the gap by 3% on average, while Abbe numbers were about a quarter too high, and absorption near the edge was often only half the measured."}, "notes": ["r²SCAN puts lutetium's filled 4f level too high, so it may form the valence top here or mix into it, where a real crystal's doesn't.", "The remaining notes are on the crystal's structure and ground state.", "The gap in r²SCAN is typically 20 to 30% too narrow, by our tests."], "structure": {"cell": {"a": 9.138, "b": 9.146, "c": 9.151, "alpha": 109.48, "beta": 109.45, "gamma": 109.39}, "sites": [["Lu", "1a", 0, 0, 0], ["Lu", "1a", 0.2162, 0.7524, 0.9674], ["Lu", "1a", 0.4993, 0.0006, 0.4986], ["Y", "1a", 0.034, 0.7849, 0.2489], ["Y", "1a", 0.2487, 0.0323, 0.7827], ["Y", "1a", 0.2493, 0.5347, 0.2819], ["Y", "1a", 0.2829, 0.25, 0.5318], ["Y", "1a", 0.4667, 0.7191, 0.7503], ["Y", "1a", 0.4977, 0.5006, 1], ["Y", "1a", 0.5308, 0.2813, 0.2499], ["Y", "1a", 0.7158, 0.7511, 0.4684], ["Y", "1a", 0.7488, 0.9673, 0.2167], ["Y", "1a", 0.7504, 0.4681, 0.7186], ["Y", "1a", 0.782, 0.2488, 0.0321], ["Y", "1a", 0.9657, 0.217, 0.7507], ["Y", "1a", 0.9999, 0.5011, 0.5013], ["O", "1a", 0.0143, 0.4729, 0.7453], ["O", "1a", 0.0328, 0.0441, 0.2682], ["O", "1a", 0.043, 0.2684, 0.0329], ["O", "1a", 0.2273, 0.2705, 0.759], ["O", "1a", 0.2287, 0.4592, 0.4893], ["O", "1a", 0.2372, 0.7711, 0.7308], ["O", "1a", 0.2637, 0.9887, 0.5319], ["O", "1a", 0.2674, 0.0299, 0.0428], ["O", "1a", 0.2748, 0.7661, 0.2277], ["O", "1a", 0.457, 0.49, 0.2292], ["O", "1a", 0.4644, 0.7407, 0.0108], ["O", "1a", 0.4899, 0.2258, 0.4579], ["O", "1a", 0.5082, 0.7764, 0.5423], ["O", "1a", 0.5301, 0.2606, 0.9893], ["O", "1a", 0.5421, 0.5119, 0.7725], ["O", "1a", 0.724, 0.2352, 0.7681], ["O", "1a", 0.7319, 0.9669, 0.957], ["O", "1a", 0.7358, 0.0117, 0.4679], ["O", "1a", 0.7612, 0.23, 0.272], ["O", "1a", 0.7702, 0.5421, 0.5111], ["O", "1a", 0.7705, 0.7296, 0.2394], ["O", "1a", 0.9587, 0.733, 0.967], ["O", "1a", 0.966, 0.957, 0.732], ["O", "1a", 0.9886, 0.5326, 0.2598]], "relaxed_in": "r²SCAN", "starting_structure": "a guess, made by putting other elements into another crystal's structure, and relaxing or resizing it with learned potentials"}, "values": {"refractive_index_at_long_wavelengths": 1.89, "electronic_permittivity": 3.58, "refractive_index_at_589_nm": 1.92, "birefringence_at_long_wavelengths": 0.001, "birefringence_at_589_nm": 0.001, "abbe_number": 46, "onset_of_direct_absorption_at_1_per_μm_eV": 5.61, "onset_above_band_gap_eV": 0.07, "onset_of_direct_absorption_at_10_per_μm_eV": 6.46, "direct_absorption_at_589_nm_per_μm": 0, "efficiency_of_an_ideal_solar_cell_0.5_μm_thick_by_direct_absorption_percent": 0.0}, "ground_state": {"method": "r²SCAN", "program": "dft", "energy_above_hull_meV_per_atom": 2, "magnetic_order": "none"}, "notes_on_the_results": {"notes": ["Every transition is moved up by 1.11 eV, which makes the least direct gap 5.54 eV, as in HSE06. That is also its band gap.", "The transition across r²SCAN's least direct gap, at Γ, is weak: its Kane energy 2|p|²/m is 0.65 eV, as a mean over polarisations. The first transition at that point whose mean Kane energy is 1 eV or more lies 0.05 eV higher.", "The polarisations' onsets lie close together: their spread, from where one reaches 1 per μm to where all do, is 0.06 eV.", "Up to 13 eV, the mean ε₂, smoothed, has a peak of 5.1 at 11.1 eV.", "The onsets share the error of HSE06's gap. In our tests on crystals other than halides to which it gave 4 to 6 eV, HSE06 missed 14 measured band gaps by 0.4 eV on average, nearly always too narrow, and 28 edges of absorption by as much, either way."]}, "run_times": {"this_property": ["HSE06 single point (40 atoms, 2×2×2 k-mesh): 22 s on 32 vCPUs (AMD EPYC).", "r²SCAN single point with independent-particle optics, 2 runs (40 atoms, 3×3×3 k-mesh): 62 s (1 k-point for the optics, 150 empty bands) and 27 min (204 empty bands) on 16 vCPUs (AMD EPYC).", "Together these used 7.5 vCPU-hours."]}}